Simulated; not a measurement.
{"formula": "Cr2B", "space_group": "C2/m", "property": "orbital make-up of the electronic states", "method": {"name": "r²SCAN, with Löwdin's projections of the states", "program": "our DFT code", "known_error": "In our tests on 61 crystals, our DFT code and VASP agreed within 0.05 eV on a centre and 1 point on a share nine times in ten, but another choice of orbitals often changes a share by 10 to 60% of itself, and typically moves a centre by 0.1 eV, or by 0.3 for an early metal's d and 0.7 for a metal's p."}, "notes": ["Our DFT code projects the states on free atoms' orbitals, made orthogonal by Löwdin's method, and our own script averages over energy, so counts and shares are approximate.", "A shell's centre is the mean energy of the middle 80% of its filled states, over all its element's atoms, and its marks are the means around their 10% and 90% points. Its count includes its share of the bonds, so a formally empty shell has one too.", "Energies are from the Fermi level, and states are counted down to −17 eV. A shell may have gaps between its marks, so its centre is a mean and needn't be a level. Weight in a distant band can pull a mark far out, and the centre too.", "Densities of states are of both spins, and are converged to about 5%, except beside narrow peaks and in dips. Those at the Fermi level are averaged over about 0.1 eV, so beside a steep edge they take in its tail.", "The rest of the states lies in shells that aren't named, such as most elements' outer s, or in no orbital, as between the atoms. Most metals' empty p shells aren't projected on, so their neighbours' counts and shares take in part of that weight.", "The remaining notes are on the crystal's structure and ground state.", "r²SCAN puts the magnetic metals Cr, Fe and Co too low in energy beside many of their compounds, so one that has been made can seem unstable, most of all where that element is among its competing phases."], "values": {"filled_shells": {"Cr 3d": {"electrons_per_atom": 5.1, "centre_eV": -2.53, "lower_mark_eV": -5.4, "upper_mark_eV": -0.6}, "B 2p": {"electrons_per_atom": 2.6, "centre_eV": -4.63, "lower_mark_eV": -7.9, "upper_mark_eV": -2.2}}, "states_at_the_fermi_level_per_eV_per_atom": 0.65, "mean_states_per_eV_per_atom_in_ranges_from_the_fermi_level": {"−1.5 to 0 eV": 0.67, "−0.3 to 0 eV": 0.55, "0 to 0.3 eV": 0.8, "0 to 1.5 eV": 1.05}, "shares_at_the_fermi_level_percent": {"Cr 3d": 96, "B 2p": 3, "the rest": 2}, "states_at_the_fermi_level_per_eV_per_atom_of_its_element": {"Cr 3d": 0.93, "B 2p": 0.05}}, "structure": {"cell": {"a": 7.956, "b": 2.882, "c": 5.905, "beta": 124.25}, "sites": [["Cr", "4i", 0.0883, 0, 0.3615], ["Cr", "4i", 0.332, 0, 0.9287], ["B", "4i", 0.3755, 0, 0.3458]], "relaxed_in": "r²SCAN", "starting_structure": "a calculated one from the Alexandria database"}, "ground_state": {"method": "r²SCAN", "program": "our DFT code", "energy_above_hull_meV_per_atom": 115, "magnetic_order": "none"}, "notes_on_the_results": {"notes": ["Within 1.5 eV of the Fermi level the density of states, per eV and atom and averaged over about 0.1 eV, is highest (1.60) at +1.45 eV. Within 1.5 eV of the Fermi level it is lowest (0.52) at −0.70 eV.", "The remaining notes are on the crystal's structure and ground state.", "Another structure of this formula, one from the Materials Project in space group Fddd, lies 56 meV per atom below the crystal."]}, "run_times": {"this_property": ["Our DFT code, r²SCAN single point with density of states (6 atoms, 14×14×14 k-mesh, 25×25×25 k-mesh for the density of states): 44 s on 16 vCPUs (AMD EPYC)."]}}